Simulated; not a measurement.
{"series": "Ions by the loss of I from GeClₙI, in the gas", "what_changes": "the number of Cl ligands, n", "about": "These values are gathered from the members' own records, and the series may have further members that aren't given here. A pair of members is compared in the methods that have both. The methods disagree on it if two put it in opposite orders, each by more than any stated margin, and it's otherwise too close to tell if one is within that margin. Signs are counted likewise. A percentage is null where the mean size is within the margin. Agreement between methods doesn't show that they're right.", "quantities": [{"quantity": "the threshold at 0 K of dissociative attachment, with the electron on what is lost, in eV", "methods_and_checks": ["A threshold is the least energy that an electron has to bring for the parts at rest, with no barrier or resonance calculated, and a negative one means that the step gives out energy. Single points in PySCF, in a triple-zeta basis with diffuse functions (quadruple zeta for CCSD(T)), on ωB97X-D3(BJ) structures, with a shared spin–orbit shift and, unless the value is vertical, zero-point energy. A member may never have been made. Each ion has the lowest form that any start reached. Other isomers weren't searched for, and may lie lower. Thresholds of attachment aren't checked against measurements."], "members": [{"member": "e⁻ + GeI → Ge + I⁻", "note": "One determinant may give only part of the spin–orbit lowering of the free Ge, so thresholds that produce it may be too high.", "ωB97M-V": -0.15, "PBE0-D3(BJ)": 0.01, "r²SCAN-D4": 0.02, "B2GP-PLYP-D3(BJ)": 0.0, "CCSD(T)": -0.16}, {"member": "e⁻ + GeClI → GeCl + I⁻", "ωB97M-V": -0.28, "PBE0-D3(BJ)": -0.14, "r²SCAN-D4": -0.17, "B2GP-PLYP-D3(BJ)": -0.12, "CCSD(T)": -0.25}, {"member": "e⁻ + GeCl2I → GeCl2 + I⁻", "ωB97M-V": -2.28, "PBE0-D3(BJ)": -2.03, "r²SCAN-D4": -2.01, "B2GP-PLYP-D3(BJ)": -2.08, "CCSD(T)": -2.23}, {"member": "e⁻ + GeCl3I → GeCl3 + I⁻", "ωB97M-V": -0.5, "PBE0-D3(BJ)": -0.45, "r²SCAN-D4": -0.57, "B2GP-PLYP-D3(BJ)": -0.35, "CCSD(T)": -0.4}], "agreement": {"margin": 0.05, "all methods": {"on_each_member's_sign": {"agree": 3, "disagree": 0, "too_close_to_tell": 1}, "on_each_pair's_order": {"agree": 6, "disagree": 0}}, "PBE0-D3(BJ) against ωB97M-V": {"on_each_member's_sign": {"agree": 3, "disagree": 0, "too_close_to_tell": 1}, "on_each_pair's_order": {"agree": 6, "disagree": 0}, "mean_difference": 0.15, "mean_absolute_difference_as_percent_of_the_mean_size": 18.7, "mean_absolute_difference_in_changes_between_members_as_percent_of_their_mean_size": 9.4}, "r²SCAN-D4 against ωB97M-V": {"on_each_member's_sign": {"agree": 3, "disagree": 0, "too_close_to_tell": 1}, "on_each_pair's_order": {"agree": 6, "disagree": 0}, "mean_difference": 0.12, "mean_absolute_difference_as_percent_of_the_mean_size": 19.3, "mean_absolute_difference_in_changes_between_members_as_percent_of_their_mean_size": 16.3}, "B2GP-PLYP-D3(BJ) against ωB97M-V": {"on_each_member's_sign": {"agree": 3, "disagree": 0, "too_close_to_tell": 1}, "on_each_pair's_order": {"agree": 6, "disagree": 0}, "mean_difference": 0.165, "mean_absolute_difference_as_percent_of_the_mean_size": 20.6, "mean_absolute_difference_in_changes_between_members_as_percent_of_their_mean_size": 2.4}, "CCSD(T) against ωB97M-V": {"on_each_member's_sign": {"agree": 4, "disagree": 0}, "on_each_pair's_order": {"agree": 6, "disagree": 0}, "mean_difference": 0.0425, "mean_absolute_difference_as_percent_of_the_mean_size": 5.9, "mean_absolute_difference_in_changes_between_members_as_percent_of_their_mean_size": 5.3}}}, {"quantity": "the threshold at 0 K of dissociative ionisation, in eV", "methods_and_checks": ["A threshold is the least energy that an electron has to bring for the parts at rest, with no barrier or resonance calculated, and a negative one means that the step gives out energy. Single points in PySCF, in a triple-zeta basis with diffuse functions (quadruple zeta for CCSD(T)), on ωB97X-D3(BJ) structures, with a shared spin–orbit shift and, unless the value is vertical, zero-point energy. A member may never have been made. Each ion has the lowest form that any start reached. Other isomers weren't searched for, and may lie lower. The check that follows covers only the members that are marked as within it. On 16 measured thresholds of dissociative ionisation (of halomethanes, three hydrides and three carbonyls), ωB97M-V is off by a mean of 0.25 eV (2.1%), which passes the limit of 3% that was set beforehand, as do its trends."], "members": [{"member": "e⁻ + GeI → Ge⁺ + I + 2 e⁻", "ωB97M-V": 10.43, "PBE0-D3(BJ)": 10.8, "r²SCAN-D4": 10.98, "B2GP-PLYP-D3(BJ)": 10.63, "CCSD(T)": 10.57}, {"member": "e⁻ + GeClI → GeCl⁺ + I + 2 e⁻", "ωB97M-V": 9.96, "PBE0-D3(BJ)": 10.25, "r²SCAN-D4": 10.31, "B2GP-PLYP-D3(BJ)": 10.13, "CCSD(T)": 10.06}, {"member": "e⁻ + GeCl2I → GeCl2⁺ + I + 2 e⁻", "ωB97M-V": 10.78, "PBE0-D3(BJ)": 10.97, "r²SCAN-D4": 10.98, "B2GP-PLYP-D3(BJ)": 10.92, "CCSD(T)": 10.87}, {"member": "e⁻ + GeCl3I → GeCl3⁺ + I + 2 e⁻", "ωB97M-V": 10.91, "PBE0-D3(BJ)": 11.04, "r²SCAN-D4": 11.03, "B2GP-PLYP-D3(BJ)": 11.03, "CCSD(T)": 10.98}], "agreement": {"margin": 0.05, "all methods": {"on_each_member's_sign": {"agree": 4, "disagree": 0}, "on_each_pair's_order": {"agree": 3, "disagree": 0, "too_close_to_tell": 3}}, "PBE0-D3(BJ) against ωB97M-V": {"on_each_member's_sign": {"agree": 4, "disagree": 0}, "on_each_pair's_order": {"agree": 6, "disagree": 0}, "mean_difference": 0.245, "mean_absolute_difference_as_percent_of_the_mean_size": 2.3, "mean_absolute_difference_in_changes_between_members_as_percent_of_their_mean_size": 25.6}, "r²SCAN-D4 against ωB97M-V": {"on_each_member's_sign": {"agree": 4, "disagree": 0}, "on_each_pair's_order": {"agree": 3, "disagree": 0, "too_close_to_tell": 3}, "mean_difference": 0.305, "mean_absolute_difference_as_percent_of_the_mean_size": 2.9, "mean_absolute_difference_in_changes_between_members_as_percent_of_their_mean_size": 45.0}, "B2GP-PLYP-D3(BJ) against ωB97M-V": {"on_each_member's_sign": {"agree": 4, "disagree": 0}, "on_each_pair's_order": {"agree": 6, "disagree": 0}, "mean_difference": 0.158, "mean_absolute_difference_as_percent_of_the_mean_size": 1.5, "mean_absolute_difference_in_changes_between_members_as_percent_of_their_mean_size": 8.4}, "CCSD(T) against ωB97M-V": {"on_each_member's_sign": {"agree": 4, "disagree": 0}, "on_each_pair's_order": {"agree": 6, "disagree": 0}, "mean_difference": 0.1, "mean_absolute_difference_as_percent_of_the_mean_size": 1.0, "mean_absolute_difference_in_changes_between_members_as_percent_of_their_mean_size": 6.9}}}, {"quantity": "the threshold at 0 K of dissociative attachment, with the electron on what remains, in eV", "methods_and_checks": ["A threshold is the least energy that an electron has to bring for the parts at rest, with no barrier or resonance calculated, and a negative one means that the step gives out energy. Single points in PySCF, in a triple-zeta basis with diffuse functions (quadruple zeta for CCSD(T)), on ωB97X-D3(BJ) structures, with a shared spin–orbit shift and, unless the value is vertical, zero-point energy. A member may never have been made. Each ion has the lowest form that any start reached. Other isomers weren't searched for, and may lie lower. Thresholds of attachment aren't checked against measurements."], "members": [{"member": "e⁻ + GeI → Ge⁻ + I", "ωB97M-V": 1.62, "PBE0-D3(BJ)": 1.67, "r²SCAN-D4": 1.59, "B2GP-PLYP-D3(BJ)": 1.75, "CCSD(T)": 1.5}, {"member": "e⁻ + GeClI → GeCl⁻ + I", "ωB97M-V": 1.42, "PBE0-D3(BJ)": 1.5, "r²SCAN-D4": 1.44, "B2GP-PLYP-D3(BJ)": 1.56, "CCSD(T)": 1.39}, {"member": "e⁻ + GeCl2I → GeCl2⁻ + I", "ωB97M-V": -0.77, "PBE0-D3(BJ)": -0.54, "r²SCAN-D4": -0.53, "B2GP-PLYP-D3(BJ)": -0.59, "CCSD(T)": -0.72}, {"member": "e⁻ + GeCl3I → GeCl3⁻ + I", "ωB97M-V": -1.45, "PBE0-D3(BJ)": -1.22, "r²SCAN-D4": -1.28, "B2GP-PLYP-D3(BJ)": -1.24, "CCSD(T)": -1.31}], "agreement": {"margin": 0.05, "all methods": {"on_each_member's_sign": {"agree": 4, "disagree": 0}, "on_each_pair's_order": {"agree": 6, "disagree": 0}}, "PBE0-D3(BJ) against ωB97M-V": {"on_each_member's_sign": {"agree": 4, "disagree": 0}, "on_each_pair's_order": {"agree": 6, "disagree": 0}, "mean_difference": 0.147, "mean_absolute_difference_as_percent_of_the_mean_size": 11.2, "mean_absolute_difference_in_changes_between_members_as_percent_of_their_mean_size": 6.1}, "r²SCAN-D4 against ωB97M-V": {"on_each_member's_sign": {"agree": 4, "disagree": 0}, "on_each_pair's_order": {"agree": 6, "disagree": 0}, "mean_difference": 0.1, "mean_absolute_difference_as_percent_of_the_mean_size": 8.7, "mean_absolute_difference_in_changes_between_members_as_percent_of_their_mean_size": 8.4}, "B2GP-PLYP-D3(BJ) against ωB97M-V": {"on_each_member's_sign": {"agree": 4, "disagree": 0}, "on_each_pair's_order": {"agree": 6, "disagree": 0}, "mean_difference": 0.165, "mean_absolute_difference_as_percent_of_the_mean_size": 12.5, "mean_absolute_difference_in_changes_between_members_as_percent_of_their_mean_size": 2.5}, "CCSD(T) against ωB97M-V": {"on_each_member's_sign": {"agree": 4, "disagree": 0}, "on_each_pair's_order": {"agree": 6, "disagree": 0}, "mean_difference": 0.01, "mean_absolute_difference_as_percent_of_the_mean_size": 6.5, "mean_absolute_difference_in_changes_between_members_as_percent_of_their_mean_size": 7.5}}}]}